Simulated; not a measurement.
{"formula": "Bi3CuO6", "space_group": "P2/m", "property": "core-level binding energy in X-ray photoemission", "of": {"line": "O 1s"}, "method": {"name": "HSE06 without the valence electrons' spin–orbit coupling, with a core electron taken out of one atom in a supercell of 40 atoms, and the valence electrons relaxed (ΔSCF)", "program": "dft", "known_error": "In our tests without moments, this calculation in HSE06 missed 25 measured lines of B to Ti by 0.45 eV on average, mostly on the low side."}, "notes": ["The hole leaves the supercell charged. The DFT code adds 0.31 eV for its periodic images, with the electrons' permittivity of 6.7 to 8.7 that it gives in r²SCAN.", "Counted from the valence band's top, an energy tells as much of that top as of the atom's charge, and a spectrum that is counted from the Fermi level would lie higher.", "The sites of O are numbered as the structure lists them, and a value without a site is the mean over its atoms.", "The energies are the calculation's own, with no measured line to set their scale. In the supercell, the DFT code's search for a lower state of the electrons was off. Satellites, vibrations and surfaces are left out.", "The remaining notes are on the crystal's structure and ground state.", "r²SCAN binds monovalent Cu in oxides too weakly against divalent Cu and the metal, by about 0.1 eV for each Cu atom in our test against measurement. So it makes Cu₂O unstable against CuO and Cu, though the real one is stable.", "r²SCAN puts Cu's and Ag's filled d levels too high, so such a compound's gap is typically 0.8 to 1.5 eV too narrow, and can close."], "values": {"binding_energy_from_the_valence_band_top_eV": 526.86, "binding_energy_from_the_valence_band_top_by_site_eV": {"O1": 526.91, "O2": 526.84}, "counted_from": "the valence band's top"}, "structure": {"cell": {"a": 3.979, "b": 5.561, "c": 6.758, "beta": 102.42}, "sites": [["Bi", "1a", 0, 0, 0], ["Bi", "2n", 0.3716, 0.5, 0.7267], ["Cu", "1c", 0, 0, 0.5], ["O", "2j", 0.5, 0.2643, 0], ["O", "4o", 0.0799, 0.233, 0.3221]], "relaxed_in": "r²SCAN", "starting_structure": "a calculated one, made by putting other elements into a structure from the Materials Project or the Crystallography Open Database and relaxing it with the learned potential PET-OMat"}, "ground_state": {"method": "r²SCAN", "program": "dft", "energy_above_hull_meV_per_atom": 56, "magnetic_order": "none"}, "notes_on_the_results": {"notes": ["The same calculation in plain r²SCAN gives a mean of 528.07 eV. Part of that difference is the core's own, and alike in all of the element's crystals.", "The remaining notes are on the crystal's structure and ground state.", "The crystal's relaxation began in space group P-1 with 10 atoms in the primitive cell, and ended within 0.03 Å of the higher symmetry of space group P2/m."]}, "run_times": {"this_property": ["HSE06 single point (10 atoms, 108 k-points): 28 s on 16 vCPUs (AMD EPYC).", "r²SCAN DFPT permittivity and Born charges with their ground state (10 atoms, 224 k-points, 896-point k-mesh for the field's response in a reduced basis, 1,600-point k-mesh for the sum of the electric susceptibility): 6.3 min on 16 vCPUs (AMD EPYC).", "pydefect, image-charge correction: 1 s on 4 vCPUs (AMD EPYC).", "HSE06 ΔSCF core-level binding energy from a ground state and a spin-polarised core-hole run, 2 runs (40 atoms, 3×3×3 k-mesh): 48 to 50 min each on 32 vCPUs (AMD EPYC).", "r²SCAN single point (10 atoms, 108 k-points): 13 s on 4 vCPUs (AMD EPYC).", "r²SCAN ΔSCF core-level binding energy from a ground state and a spin-polarised core-hole run, 2 runs (40 atoms, 3×3×3 k-mesh): 3.1 to 3.5 min each on 16 vCPUs (AMD EPYC).", "Together these used 56 vCPU-hours."]}}